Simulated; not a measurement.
{"formula": "SrAl2Si2O8", "space_group": "C2/c", "property": "orbital make-up of the electronic states", "method": {"name": "r²SCAN, with Löwdin's projections of the states", "program": "our DFT code", "known_error": "In our tests on 61 crystals, our DFT code and VASP agreed within 0.05 eV on a centre and 1 point on a share nine times in ten, but another choice of orbitals often changes a share by 10 to 60% of itself, and typically moves a centre by 0.1 eV, or by 0.3 for an early metal's d and 0.7 for a metal's p."}, "notes": ["Our DFT code projects the states on free atoms' orbitals, made orthogonal by Löwdin's method, and our own script averages over energy, so counts and shares are approximate.", "A shell's centre is the mean energy of the middle 80% of its filled states, over all its element's atoms, and its marks are the means around their 10% and 90% points. Its count includes its share of the bonds, so a formally empty shell has one too.", "What a shell has below the lowest energy that is counted, as in the 2s bands of N, O and F, is left out, so its count can be short.", "Energies are from the valence-band top, and states are counted down to −12 eV. A shell may have gaps between its marks, so its centre is a mean and needn't be a level. Weight in a distant band can pull a mark far out, and the centre too.", "The shares of the highest filled and the lowest empty state are means over any states that are degenerate with them. Those within 0.3 eV can differ, since a flatter band nearby can outweigh that state.", "The empty d shell of Sr is projected on for the shares, and not for the counts.", "The d shell of Sr is wide enough to take in part of the neighbours' states, so its weight in the filled states can be too high.", "The remaining notes are on the crystal's structure and ground state.", "A real form can lie above another if it is made at high pressure or temperature. DFT can also misrank two forms, as r²SCAN puts rutile above anatase, and hcp Co above bcc.", "The gap in r²SCAN is typically 20 to 30% too narrow, by our tests."], "caution": "Some of these results are doubtful; see the notes after them.", "values": {"filled_shells": {"Al 3p": {"electrons_per_atom": 0.7, "centre_eV": -3.36, "lower_mark_eV": -5.5, "upper_mark_eV": -1.3}, "Si 3p": {"electrons_per_atom": 0.9, "centre_eV": -3.85, "lower_mark_eV": -5.1, "upper_mark_eV": -1.9}, "O 2p": {"electrons_per_atom": 5.2, "centre_eV": -2.29, "lower_mark_eV": -5.3, "upper_mark_eV": -0.5}}, "shares_within_0.3_eV_of_the_valence_band_top_percent": {"O 2p": 98, "the rest": 1}, "shares_within_0.3_eV_of_the_conduction_band_bottom_percent": {"Al 3p": 4, "O 2p": 3, "Si 3p": 1, "Sr 4d": 1, "the rest": 91}, "shares_of_the_highest_filled_state_percent": {"O 2p": 98, "the rest": 1}, "shares_of_the_lowest_empty_state_percent": {"Al 3p": 2, "Sr 4d": 1, "Si 3p": 1, "O 2p": 1, "the rest": 96}}, "structure": {"cell": {"a": 13.088, "b": 13, "c": 8.405, "beta": 99.95}, "sites": [["Sr", "8f", 0.1847, 0.2473, 0.202], ["Al", "8f", 0.0799, 0.3704, 0.5231], ["Al", "8f", 0.1332, 0.0728, 0.8863], ["Si", "8f", 0.0786, 0.1371, 0.5126], ["Si", "8f", 0.1416, 0.4237, 0.8992], ["O", "8f", 0.0461, 0.1319, 0.9948], ["O", "8f", 0.0545, 0.3742, 0.9923], ["O", "8f", 0.1078, 0.25, 0.4473], ["O", "8f", 0.1196, 0.0593, 0.3876], ["O", "8f", 0.1318, 0.4532, 0.3952], ["O", "8f", 0.1386, 0.1242, 0.6969], ["O", "8f", 0.1437, 0.3754, 0.7224], ["O", "8f", 0.2498, 0.3785, 0.0042]], "relaxed_in": "r²SCAN", "starting_structure": "a calculated one from the Materials Project"}, "ground_state": {"method": "r²SCAN", "program": "our DFT code", "energy_above_hull_meV_per_atom": 9, "magnetic_order": "none"}, "notes_on_the_results": {"notes": ["The rest of the states lies in shells that aren't named, such as most elements' outer s, or in no orbital, as between the atoms. At the conduction-band bottom it is so large that the named shells are a poor description. Most metals' empty p shells aren't projected on, so their neighbours' counts and shares take in part of that weight.", "The remaining notes are on the crystal's structure and ground state.", "The crystal lies 9 meV per atom above another structure of this formula, one from OQMD in space group P2_1/c."]}, "run_times": {"this_property": ["Our DFT code, r²SCAN single point with density of states, 2 runs (52 atoms, 3×3×3 k-mesh, 252-point k-mesh for the density of states): 93 s to 1.8 min each on 16 vCPUs (AMD EPYC).", "Of these, the runs added for the analysis of the shells (methods run: r²SCAN) used 25 vCPU-minutes.", "Of these, the runs added for the analysis of the band edges (methods run: r²SCAN) used 29 vCPU-minutes.", "A calculation may also rest on runs that weren't added for it."]}}